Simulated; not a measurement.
{"formula": "Na2Cr2US6", "space_group": "C2/m", "property": "band gap", "method": {"name": "HSE06, without phonons or spin–orbit coupling", "program": "dft", "known_error": "We have no test on such magnets, and in our tests on four magnetic dioxides of actinides HSE06 missed the measured gap by 0.3 eV on average."}, "notes": ["The least direct gap is taken within one spin.", "HSE06's band edges were sought on its k-mesh, at points where the ground state's bands lie at or near their edges, and where its own levels pointed to a narrower gap. So a place that symmetry doesn't fix is usually taken from those bands, and is only rough.", "HSE06 can open a false gap in a magnetic chalcogenide, pnictide or intermetallic compound of V, Cr, Fe, Co or Ni that is really a metal, or make a real gap far too wide: in one of our tests three times the measured one.", "HSE06 with spin–orbit coupling isn't set up here for magnets.", "Spin–orbit coupling, which is left out, splits a partly filled f shell, and may change this gap markedly.", "Coordinates of k are in the reciprocal axes of the conventional cell.", "The remaining notes are on the crystal's structure and ground state.", "A partly filled 5f shell has several states in r²SCAN, and a calculation can end in one that is up to 0.1 eV per atom above the lowest, with another gap and another ranking of the magnetic orders.", "The ground state's moments on uranium are the spins alone, without the orbital moments that spin–orbit coupling brings. The real moments on uranium, and their order, may be quite different, or they may vanish.", "r²SCAN puts the filled 5f levels of uranium too high and the empty ones too low, so the real gap may be much wider than r²SCAN's.", "The ground state's two gaps alone don't show whether spin–orbit coupling has inverted the bands.", "r²SCAN can choose the wrong magnetic order, or give one to a crystal that really has none."], "caution": "The crystal's structure or ground state is in some doubt; see the notes after the results.", "structure": {"cell": {"a": 6.244, "b": 11.103, "c": 7.03, "beta": 107.1}, "sites": [["Na", "4g", 0, 0.1622, 0], ["Cr", "4h", 0, 0.3333, 0.5], ["U", "2c", 0, 0, 0.5], ["S", "4i", 0.293, 0, 0.2905], ["S", "8j", 0.2447, 0.1822, 0.7064]], "relaxed_in": "r²SCAN", "starting_structure": "a calculated one from the Alexandria database"}, "values": {"band_gap_eV": 1.75, "gap_type": "indirect, but nearly direct", "valence_top_at": "near k = (0.52, 0.01, −0.18)", "conduction_bottom_at": "near k = (0.67, 0, −0.33)", "least_direct_gap_eV": 1.78, "least_direct_gap_at": "near k = (0.59, 0, −0.17)", "band_gap_with_spin_orbit_eV": null}, "ground_state": {"method": "r²SCAN", "program": "dft", "energy_above_hull_meV_per_atom": 21, "band_gap_eV": 0.26, "band_gap_with_spin_orbit_eV": 0.19, "magnetic_order": "ferromagnetic", "kind_of_order_is_decided_in_this_method": false}, "notes_on_the_results": {"notes": ["At their nearest, the two edges' k-points lie 0.18 Å⁻¹ apart.", "Both edges belong to the majority spin.", "The remaining notes are on the crystal's structure and ground state.", "The magnetic order is undecided, since the lowest states are too close to rank with confidence.", "The gap depends on the order: in r²SCAN and on the same k-points, another state, with opposed spins and no net moment, has a gap that is 0.07 eV wider."]}, "run_times": {"this_property": ["HSE06 single point with band energies, 2 runs (11 atoms, 36 k-points, bands at 7 k-points, spin-polarised): 3.0 to 17 min each on 16 vCPUs (AMD EPYC).", "PBEsol+U single point, 3 runs (11 atoms, 18 k-points, spin-polarised): 12 to 45 s each on 4 vCPUs (Intel Xeon), summing to 94 s.", "PBEsol+U search for the lowest filling of the orbitals (11 atoms, 18 k-points, spin-polarised, light settings): 2.0 min on 4 vCPUs (Intel Xeon).", "Together these used 5.6 vCPU-hours."]}}